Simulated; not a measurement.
{"step": "COOH* → CO* + OH*", "face": "Rh(100)", "about": "Part of a network of reactions for the thermal atomic layer deposition of Rh on itself. The slab was cut from the crystal at rev-vdW-DF2's lattice (a = 3.811 Å), and is 7.6 Å thick, with its lowest 60% of atoms held. In rev-vdW-DF2 its surface energy is 14% above that of the lowest face that was tried, (111). In rev-vdW-DF2's tests of this slab with Cl, CO and an adatom, a finer k-mesh than the energies' moved an energy of adsorption by up to 0.01 eV (0.6%), a wider cell (where the site was the same) by 0.007 eV (0.4%), and more held layers by 0.02 eV (1.1%), where the percentages are of those energies' mean size.", "method": "Plane-wave PAW DFT in our DFT code. rev-vdW-DF2 made the structures and vibrations, from starts that learned potentials proposed, and r²SCAN+rVV10, optB88-vdW and RPBE are single points on those structures. optB88-vdW is close kin to rev-vdW-DF2, so their agreement shows little, and RPBE has no dispersion, so it binds large fragments too weakly. A star marks what is adsorbed. Each fragment is alone in its cell on a clean face, where a film that grows is crowded and rough. Energies are electronic, with no zero-point energy unless they say so. The slab is Rh80, with its lowest 48 atoms held, in a cell of 1.16 nm² by 25 Å, with a dipole correction. Its k-mesh is 2×2 shifted for structures and 3×3 for energies, which are extrapolated from a Gaussian smearing of 0.2 eV. Each energy had a search for lower electronic states. rev-vdW-DF2's also tested for a magnet, and the other methods have spin only where it found one. Wavenumbers are with the slab held still, so by the reduced mass the stretch of a bond to one of its atoms is too low, by up to about half where that atom is much the lighter. Reactants and products are each at their lowest found, and apart, from runs that aren't among those timed here. Atoms count as bonded within 1.22 times the sum of their covalent radii plus 0.1 Å, and hollows of different stacking aren't told apart.", "search": "The learned potential PET-MAD began 18 scans and 40 guesses with the bonds half made, and refined the lowest, which it also tried at 24 other places. Another learned potential climbed from 32 copies of the lowest tops. DFT tried 3 of the lowest paths, and a lower one may exist. Moves between sites and conformers are taken to be faster than the step. One calculator jumped between all these structures, which is the likely cause of any warning on its trajectory's energy.", "known_errors": ["Against 15 barriers of small molecules on Ru, Rh, Ir and NiAl, derived from measurements (three are those of functionals that match molecular beams, one of them RPBE), the mean absolute error was 0.41 eV (46% of the mean size) in rev-vdW-DF2, 0.50 (55%) in r²SCAN+rVV10, 0.35 (39%) in optB88-vdW and 0.16 (18%) in RPBE. On average rev-vdW-DF2 put the 7 from the gas 0.56 eV (77%) too low, the 5 splittings on the surface 0.29 eV (31%) too low and the 3 recombinations 0.28 eV (22%) too high. In rev-vdW-DF2, 29 differences between them of over 0.2 eV (0.87 on average) were 58% off, and 86% had the right sign. So rev-vdW-DF2 missed our pass mark (0.2 eV and 25%, with differences under 50% off and 85% right in sign). RPBE met it. Trends between faces are barely tested. No measured case had a halogen, a precursor or a large ligand, or was on Mo or a silicide.", "A random 162 steps were searched again on PET-MAD alone, about three times as hard and from another seed. In rev-vdW-DF2 its top was over 0.1 eV lower (about 14% of a typical barrier) in 24, and that much higher in 11. Only 10 of the lower ones were converged saddles that lead to the products, and those were at most 0.5 eV lower.", "As a test of the program alone, VASP made r²SCAN+rVV10 single points on the same structures for 1099 steps of smaller fragments without spin. Its barriers differed from our DFT code's by a mean 0.004 eV (0.6% of their mean size), and by at most 0.03."], "outcome": "The top is a saddle that was converged on DFT's forces, with a negative curvature along its mode. DFT relaxations from its two sides gave the structures before and after it. Those could stop at 0.05 eV/Å, so either may be a shelf and no true minimum. The saddle's mode hardly changes the reacting C–O distance, so it's mainly another motion, such as a turn, a slide or an approach to the slab.", "top_above_the_reactants_eV": {"rev-vdW-DF2": 0.59, "r²SCAN+rVV10": 0.66, "optB88-vdW": 0.53, "RPBE": 0.43, "range": "0.23 eV, 42% of their mean size (0.13 eV without RPBE)"}, "reaction_energy_eV": {"rev-vdW-DF2": -0.6, "r²SCAN+rVV10": -0.63, "optB88-vdW": -0.68, "RPBE": -0.75, "range": "0.15 eV, 23% of their mean size (0.08 eV without RPBE)", "signs": "agree"}, "rates": {"about": "By transition-state theory, at kT/h over the highest in free energy of the top and the two sides, with no tunnelling, diffusion or count of equivalent paths. Where two fragments meet, a constant is per site, and is to be multiplied by both coverages. The adsorbate's atoms vibrate harmonically on a rigid slab, with imaginary modes and those under 50 cm⁻¹ raised to that, which understates the entropy of what is loosely bound.", "°C": [200, 300, 400], "forward": {"rev-vdW-DF2_zero_point_change_to_the_top_eV": -0.03, "rev-vdW-DF2_prefactor_over_the_top_at_300_°C_per_s": "2.4e+13", "log10_rate_constant_per_s": {"rev-vdW-DF2": [7.4, 8.5, 9.2], "r²SCAN+rVV10": [6.7, 7.9, 8.8], "optB88-vdW": [8.0, 9.0, 9.7], "RPBE": [9.1, 9.9, 10.5], "range": [2.4, 2.0, 1.7], "range_without_RPBE": [1.3, 1.1, 0.9]}}, "backward": {"rev-vdW-DF2_zero_point_change_to_the_top_eV": 0.02, "rev-vdW-DF2_prefactor_over_the_top_at_300_°C_per_s": "2.7e+12", "log10_rate_constant_per_s": {"rev-vdW-DF2": [-0.5, 1.8, 3.3], "r²SCAN+rVV10": [-1.5, 0.9, 2.6], "optB88-vdW": [-0.7, 1.6, 3.2], "RPBE": [-0.4, 1.9, 3.4], "range": [1.1, 1.0, 0.8], "range_without_RPBE": [1.0, 0.9, 0.7]}}}, "in_rev-vdW-DF2": {"apart": {"COOH*": "O to 2 Rh; C to 2 Rh", "CO*": "C to 2 Rh", "OH*": "O to 2 Rh"}, "along_the_path": {"before": {"eV_against_the_top_on_the_structures_mesh": -0.03, "parting_C2–O3_Å": 1.42, "bonded": "C to 1 Rh; O to 1 Rh"}, "top": {"eV_against_the_top_on_the_structures_mesh": 0.0, "parting_C2–O3_Å": 1.47, "bonded": "C to 1 Rh; O to 1 Rh"}, "after": {"eV_against_the_top_on_the_structures_mesh": -1.2, "parting_C2–O3_Å": 3.0, "bonded": "C to 2 Rh; O to 2 Rh"}}, "at_the_top": {"bonds_to_the_slab_Å": {"C2–Rh(s)": [2.0], "O3–Rh(s)": [2.3]}, "own_bonds_Å": {"O1–C2": 1.2, "C2–O3": 1.47, "O3–H4": 0.99}, "bader_charge_e": -0.36, "bader_charges_e": {"O1": -1.11, "C2": 1.2, "O3": -1.02, "H4": 0.57}, "work_function_eV": {"clean": 5.37, "with_it": 5.32}, "d_band_centre_of_the_bonded_atoms_when_clean_eV": -1.7, "largest_move_of_a_slab_atom_Å": 0.09, "wavenumbers_cm-1": "48i 53 113 241 269 363 470 565 724 1116 1698 3480", "structure_Å": "O1 0.00 0.00 2.88; C2 0.07 0.63 1.86; O3 -0.17 2.07 1.93; H4 -0.14 2.35 2.88; Rh(s) 0.79 0.14 0.06; Rh(s) 0.85 2.90 0.04"}}, "run_times": ["a search for a fragment's poses with the learned potential PET-MAD (84 atoms): 528 s on 16 vCPUs (AMD EPYC).", "a search for a step's saddles with the learned potential PET-MAD (84 atoms): 1,603 s on 16 vCPUs (Intel Xeon).", "rev-vdW-DF2 search for a saddle and its ends in our DFT code, with the learned potential PET-MAD choosing the steps, 2 runs (84 atoms): 550 to 795 s each on 16 vCPUs (AMD EPYC, Intel Xeon).", "rev-vdW-DF2 relaxation of a slab in our DFT code (80 atoms): 67 s on 16 vCPUs (Intel Xeon).", "rev-vdW-DF2 single point on a slab in our DFT code, with a search for lower electronic states, 3 runs (80 to 84 atoms): 36 to 600 s each on 16 vCPUs (AMD EPYC, Intel Xeon).", "r²SCAN+rVV10 single point on a slab in our DFT code, with a search for lower electronic states, 2 runs (80 to 84 atoms): 157 to 182 s each on 16 vCPUs (AMD EPYC).", "optB88-vdW single point on a slab in our DFT code, with a search for lower electronic states, 2 runs (80 to 84 atoms): 66 to 129 s each on 16 vCPUs (AMD EPYC, Intel Xeon).", "RPBE single point on a slab in our DFT code, with a search for lower electronic states, 2 runs (80 to 84 atoms): 55 to 153 s each on 16 vCPUs (AMD EPYC, Intel Xeon).", "searches for saddles and their ends with a learned potential, and not DFT (84 atoms): 31 s on one shared H100.", "rev-vdW-DF2 force constants of an adsorbate by finite differences in our DFT code (84 atoms): 999 s on 16 vCPUs (Intel Xeon)."]}